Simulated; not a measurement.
{"formula": "BaCa2ZnS4", "space_group": "Cmcm", "property": "band gap", "method": {"name": "HSE06, without phonons or spin–orbit coupling, but for the values that name the coupling", "program": "dft", "known_error": "In our tests on 150 semiconductors to which it gave 1 to 4 eV, HSE06 missed the measured gap by 0.3 eV on average, and was up to about 1 eV too narrow in ionic ones."}, "notes": ["HSE06's band edges were sought on its k-mesh, at points where the ground state's bands lie at or near their edges, and where its own levels pointed to a narrower gap. So a place that symmetry doesn't fix is usually taken from those bands, and is only rough.", "Coordinates of k are in the reciprocal axes of the conventional cell."], "structure": {"cell": {"a": 4.047, "b": 13.739, "c": 13.954}, "sites": [["Ba", "4c", 0, 0.1118, 0.25], ["Ca", "8f", 0, 0.3702, 0.0508], ["Zn", "4c", 0, 0.8383, 0.25], ["S", "4a", 0, 0, 0], ["S", "4c", 0, 0.4323, 0.25], ["S", "8f", 0, 0.2634, 0.6191]], "relaxed_in": "r²SCAN", "starting_structure": "a calculated one from the Alexandria database"}, "values": {"band_gap_eV": 3.04, "gap_type": "indirect", "valence_top_at": "Γ", "conduction_bottom_at": "zone-boundary point k = (0, 1, 0)", "least_direct_gap_eV": 3.36, "least_direct_gap_at": "near k = (0, 0.78, 0)", "band_gap_with_spin_orbit_eV": 3.02}, "ground_state": {"method": "r²SCAN", "program": "dft", "energy_above_hull_meV_per_atom": 27, "band_gap_eV": 2.48, "magnetic_order": "none"}, "notes_on_the_results": {"notes": ["The gap with spin–orbit coupling is HSE06's, less the 0.02 eV that the coupling takes from the gap in r²SCAN on this structure."]}, "run_times": {"this_property": ["HSE06 single point with band energies (16 atoms, 24 k-points, bands at 5 k-points): 38 s on 16 vCPUs (AMD EPYC).", "r²SCAN+SOC single point with band energies (16 atoms, 24 k-points, with a search for the band edges over many further k-points): 24 s on 16 vCPUs (AMD EPYC).", "Together these used 17 vCPU-minutes.", "Of these, the runs added for a study of the band edges with spin–orbit coupling (methods run: r²SCAN+SOC) used 6.4 vCPU-minutes.", "A calculation may also rest on runs that weren't added for it."]}}